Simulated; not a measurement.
{"material": "amorphous Al₀.₈Ca₀.₂O₁.₂N₀.₁₃ on GaN", "family": "amorphous insulators on GaN and silicon carbide", "design": {"channel": "GaN", "host": "Al", "guest": "Ca", "share": 0.2, "nitrogen": 0.1}, "what": "one periodic stack of amorphous Al₀.₈Ca₀.₂O₁.₂N₀.₁₃ and GaN(0001), with two interfaces", "formula": "Al44Ca11Ga120H18N128O74", "method": "Quenched from the melt with the learned potential PET-MAD, and partly relaxed in r²SCAN with the channel's inner planes held. The barriers use this stack's line-up, HSE06 edges for the channel, and dielectric-dependent PBE0 edges for the vibrating glass. The channel is two mirrored halves, whose backs are capped with hydrogen and face each other across a gap.", "check_against_measurements": {"summary": "Barriers for holes were compared with 18 photoemission values from three groups, mostly of simple oxides on GaN. A change of insulator within one group's values was 0.63 eV off, against 1.03 eV for predicting no change, but among the metal oxides alone it was hardly better than predicting no change. Barriers for electrons failed the same check (1.6 eV off, no better than no change), and oxynitrides, the interface's own dipole and the other properties are unchecked.", "properties": {"barrier for holes": {"bar": "missed, with an error in a change of 0.63 eV, where 0.5 was allowed and predicting no change gives 1.03", "least_change_taken_as_resolved": "0.65 eV"}}, "failed": {"barrier for electrons": "an error in a change of 1.63 eV, against a bar of 0.50 and 1.60 for predicting no change"}}, "known_limit": "Against 12 measured cases on GaN and SiC, ten of this method's conduction edges were within about 0.8 eV, as often high as low. MgO's was about 3 eV too low, and that of an oxide of Al and Ti 1.5 eV too high. So a change in the barrier for electrons between insulators was no better than predicting none.", "caveats": ["By our own rule, a cell is partly crystallised if its cations' strongest Bragg peak is over half a perfect crystal's. Glassy ones have 0.15 to 0.4 of it, and some lie between.", "The hybrid's gaps of these glasses can miss those of real films by about 2 eV either way. Silica's is 9.9 eV against a measured 8.9 (Afanas'ev and Stesmans, 2000), and MgO's barriers on GaN are 2.3 eV for holes and 0.1 for electrons, against a measured 1.2 and 2.8 (Supardan and colleagues, 2019)."], "against_photoemission": "This very pair wasn't compared. In the check's Al₂O₃ on GaN, the insulator's conduction edge over the channel's valence edge is 0.13 eV above the median of 3 series of measurements (whose values span 0.8 eV), and the barrier for holes is within 0.1 eV of the median of 2 series of measurements (whose values span 0.8 eV). Nitrogen moves the valence edge, and this design may miss by another amount.", "quench_ps": 13.8, "partly_crystallised": false, "strongest_bragg_peak_of_the_cations": 0.173, "barriers_ev": {"electrons": 2.151, "holes": 0.835}, "r2scan_gap_at_one_k_point_ev": 1.063, "largest_force_left_ev_angstrom": 0.135, "structure_from_learned_potential": {"lattice_angstrom": [[9.567, 5.524, 0.0], [-9.567, 5.524, 0.0], [0.0, 0.0, 47.688]], "sites_fractional": [["Ga", 0.9989, 0.496, 0.5869], ["Ga", 0.1683, 0.8321, 0.5864], ["Ga", 0.0108, 0.0059, 0.5886], ["Ga", 0.1681, 0.3363, 0.5858], ["Ga", 0.3367, 0.6711, 0.5879], ["Ga", 0.34, 0.1685, 0.5906], ["Ga", 0.4973, 0.5015, 0.586], ["Ga", 0.6784, 0.8364, 0.5897], ["Ga", 0.5, 0.9956, 0.5862], ["Ga", 0.6685, 0.3379, 0.5891], ["Ga", 0.8372, 0.6685, 0.5874], ["Ga", 0.832, 0.1685, 0.5886], ["N", 0.1671, 0.6633, 0.5741], ["N", 0.3341, 0.0009, 0.5746], ["N", 0.1748, 0.1699, 0.5755], ["N", 0.3343, 0.5044, 0.5733], ["N", 0.5091, 0.8332, 0.5751], ["N", 0.5014, 0.335, 0.575], ["N", 0.6694, 0.6673, 0.5755], ["N", 0.8415, 0.0055, 0.5759], ["N", 0.666, 0.1686, 0.5749], ["N", 0.8337, 0.5015, 0.5744], ["N", 0.0017, 0.8366, 0.5744], ["N", 0.9977, 0.3311, 0.574], ["Ga", 0.1668, 0.6658, 0.5335], ["Ga", 0.3334, 0.0008, 0.5337], ["Ga", 0.1682, 0.1666, 0.5341], ["Ga", 0.3335, 0.501, 0.533], ["Ga", 0.5015, 0.8329, 0.5339], ["Ga", 0.5, 0.3327, 0.534], ["Ga", 0.6672, 0.6672, 0.5339], ["Ga", 0.8345, 0.001, 0.5344], ["Ga", 0.667, 0.1675, 0.534], ["Ga", 0.8328, 0.4999, 0.5336], ["Ga", 0.0001, 0.834, 0.5336], ["Ga", 0.9991, 0.3328, 0.5334], ["N", 0.0, 0.5, 0.5205], ["N", 0.1667, 0.8333, 0.5205], ["N", 0.0, 0.0, 0.5205], ["N", 0.1667, 0.3333, 0.5205], ["N", 0.3333, 0.6667, 0.5205], ["N", 0.3333, 0.1667, 0.5205], ["N", 0.5, 0.5, 0.5205], ["N", 0.6667, 0.8333, 0.5205], ["N", 0.5, 0.0, 0.5205], ["N", 0.6667, 0.3333, 0.5205], ["N", 0.8333, 0.6667, 0.5205], ["N", 0.8333, 0.1667, 0.5205], ["Ga", 0.0, 0.5, 0.4794], ["Ga", 0.1667, 0.8333, 0.4794], ["Ga", 0.0, 0.0, 0.4794], ["Ga", 0.1667, 0.3333, 0.4794], ["Ga", 0.3333, 0.6667, 0.4794], ["Ga", 0.3333, 0.1667, 0.4794], ["Ga", 0.5, 0.5, 0.4794], ["Ga", 0.6667, 0.8333, 0.4794], ["Ga", 0.5, 0.0, 0.4794], ["Ga", 0.6667, 0.3333, 0.4794], ["Ga", 0.8333, 0.6667, 0.4794], ["Ga", 0.8333, 0.1667, 0.4794], ["N", 0.1667, 0.6667, 0.466], ["N", 0.3333, 1.0, 0.466], ["N", 0.1667, 0.1667, 0.466], ["N", 0.3333, 0.5, 0.466], ["N", 0.5, 0.8333, 0.466], ["N", 0.5, 0.3333, 0.466], ["N", 0.6667, 0.6667, 0.466], ["N", 0.8333, 1.0, 0.466], ["N", 0.6667, 0.1667, 0.466], ["N", 0.8333, 0.5, 0.466], ["N", 0.0, 0.8333, 0.466], ["N", 1.0, 0.3333, 0.466], ["Ga", 0.1667, 0.6667, 0.425], ["Ga", 0.3333, 1.0, 0.425], ["Ga", 0.1667, 0.1667, 0.425], ["Ga", 0.3333, 0.5, 0.425], ["Ga", 0.5, 0.8333, 0.425], ["Ga", 0.5, 0.3333, 0.425], ["Ga", 0.6667, 0.6667, 0.425], ["Ga", 0.8333, 1.0, 0.425], ["Ga", 0.6667, 0.1667, 0.425], ["Ga", 0.8333, 0.5, 0.425], ["Ga", 0.0, 0.8333, 0.425], ["Ga", 1.0, 0.3333, 0.425], ["N", 0.0, 0.5, 0.4116], ["N", 0.1667, 0.8333, 0.4116], ["N", 0.0, 0.0, 0.4116], ["N", 0.1667, 0.3333, 0.4116], ["N", 0.3333, 0.6667, 0.4116], ["N", 0.3333, 0.1667, 0.4116], ["N", 0.5, 0.5, 0.4116], ["N", 0.6667, 0.8333, 0.4116], ["N", 0.5, 0.0, 0.4116], ["N", 0.6667, 0.3333, 0.4116], ["N", 0.8333, 0.6667, 0.4116], ["N", 0.8333, 0.1667, 0.4116], ["Ga", 0.0, 0.5, 0.3705], ["Ga", 0.1667, 0.8333, 0.3705], ["Ga", 0.0, 0.0, 0.3705], ["Ga", 0.1667, 0.3333, 0.3705], ["Ga", 0.3333, 0.6667, 0.3705], ["Ga", 0.3333, 0.1667, 0.3705], ["Ga", 0.5, 0.5, 0.3705], ["Ga", 0.6667, 0.8333, 0.3705], ["Ga", 0.5, 0.0, 0.3705], ["Ga", 0.6667, 0.3333, 0.3705], ["Ga", 0.8333, 0.6667, 0.3705], ["Ga", 0.8333, 0.1667, 0.3705], ["N", 0.1667, 0.6667, 0.3571], ["N", 0.3333, 1.0, 0.3571], ["N", 0.1667, 0.1667, 0.3571], ["N", 0.3333, 0.5, 0.3571], ["N", 0.5, 0.8333, 0.3571], ["N", 0.5, 0.3333, 0.3571], ["N", 0.6667, 0.6667, 0.3571], ["N", 0.8333, 1.0, 0.3571], ["N", 0.6667, 0.1667, 0.3571], ["N", 0.8333, 0.5, 0.3571], ["N", 0.0, 0.8333, 0.3571], ["N", 1.0, 0.3333, 0.3571], ["H", 0.3333, 1.0, 0.3357], ["H", 0.1667, 0.1667, 0.3357], ["H", 0.3333, 0.5, 0.3357], ["H", 0.5, 0.8333, 0.3357], ["H", 0.6667, 0.6667, 0.3357], ["H", 0.6667, 0.1667, 0.3357], ["H", 0.8333, 0.5, 0.3357], ["H", 0.0, 0.8333, 0.3357], ["H", 1.0, 0.3333, 0.3357], ["Ga", 0.0016, 0.5029, 0.0029], ["Ga", 0.1652, 0.8348, 0.9978], ["Ga", 0.0028, 0.0007, 0.0013], ["Ga", 0.1684, 0.3335, 0.9993], ["Ga", 0.3371, 0.6688, 0.9988], ["Ga", 0.3375, 0.1713, 0.9977], ["Ga", 0.5022, 0.5022, 0.0015], ["Ga", 0.6665, 0.8326, 0.0004], ["Ga", 0.503, 0.0004, 0.9966], ["Ga", 0.6698, 0.3366, 0.998], ["Ga", 0.8357, 0.669, 0.9999], ["Ga", 0.8341, 0.1677, 0.0025], ["N", 0.1705, 0.6709, 0.0127], ["N", 0.3356, 0.0017, 0.0106], ["N", 0.1699, 0.167, 0.0133], ["N", 0.3349, 0.5026, 0.0135], ["N", 0.5017, 0.8364, 0.0133], ["N", 0.5041, 0.3354, 0.0131], ["N", 0.6686, 0.6679, 0.014], ["N", 0.8341, 0.9996, 0.0141], ["N", 0.6654, 0.1678, 0.0124], ["N", 0.8335, 0.5015, 0.0139], ["N", 0.0016, 0.8338, 0.014], ["N", 0.002, 0.3352, 0.0144], ["Ga", 0.1683, 0.6683, 0.0541], ["Ga", 0.3339, 0.0004, 0.0529], ["Ga", 0.1678, 0.167, 0.0542], ["Ga", 0.3334, 0.5007, 0.0543], ["Ga", 0.5002, 0.8342, 0.054], ["Ga", 0.5006, 0.3332, 0.054], ["Ga", 0.6671, 0.6669, 0.0547], ["Ga", 0.8333, 0.9993, 0.0548], ["Ga", 0.6654, 0.1666, 0.0538], ["Ga", 0.8324, 0.4998, 0.0546], ["Ga", 0.0005, 0.8331, 0.0545], ["Ga", 0.001, 0.3336, 0.055], ["N", 0.0, 0.5, 0.0679], ["N", 0.1667, 0.8333, 0.0679], ["N", 0.0, 0.0, 0.0679], ["N", 0.1667, 0.3333, 0.0679], ["N", 0.3333, 0.6667, 0.0679], ["N", 0.3333, 0.1667, 0.0679], ["N", 0.5, 0.5, 0.0679], ["N", 0.6667, 0.8333, 0.0679], ["N", 0.5, 0.0, 0.0679], ["N", 0.6667, 0.3333, 0.0679], ["N", 0.8333, 0.6667, 0.0679], ["N", 0.8333, 0.1667, 0.0679], ["Ga", 0.0, 0.5, 0.1089], ["Ga", 0.1667, 0.8333, 0.1089], ["Ga", 0.0, 0.0, 0.1089], ["Ga", 0.1667, 0.3333, 0.1089], ["Ga", 0.3333, 0.6667, 0.1089], ["Ga", 0.3333, 0.1667, 0.1089], ["Ga", 0.5, 0.5, 0.1089], ["Ga", 0.6667, 0.8333, 0.1089], ["Ga", 0.5, 0.0, 0.1089], ["Ga", 0.6667, 0.3333, 0.1089], ["Ga", 0.8333, 0.6667, 0.1089], ["Ga", 0.8333, 0.1667, 0.1089], ["N", 0.1667, 0.6667, 0.1223], ["N", 0.3333, 1.0, 0.1223], ["N", 0.1667, 0.1667, 0.1223], ["N", 0.3333, 0.5, 0.1223], ["N", 0.5, 0.8333, 0.1223], ["N", 0.5, 0.3333, 0.1223], ["N", 0.6667, 0.6667, 0.1223], ["N", 0.8333, 1.0, 0.1223], ["N", 0.6667, 0.1667, 0.1223], ["N", 0.8333, 0.5, 0.1223], ["N", 0.0, 0.8333, 0.1223], ["N", 1.0, 0.3333, 0.1223], ["Ga", 0.1667, 0.6667, 0.1634], ["Ga", 0.3333, 1.0, 0.1634], ["Ga", 0.1667, 0.1667, 0.1634], ["Ga", 0.3333, 0.5, 0.1634], ["Ga", 0.5, 0.8333, 0.1634], ["Ga", 0.5, 0.3333, 0.1634], ["Ga", 0.6667, 0.6667, 0.1634], ["Ga", 0.8333, 1.0, 0.1634], ["Ga", 0.6667, 0.1667, 0.1634], ["Ga", 0.8333, 0.5, 0.1634], ["Ga", 0.0, 0.8333, 0.1634], ["Ga", 1.0, 0.3333, 0.1634], ["N", 0.0, 0.5, 0.1768], ["N", 0.1667, 0.8333, 0.1768], ["N", 0.0, 0.0, 0.1768], ["N", 0.1667, 0.3333, 0.1768], ["N", 0.3333, 0.6667, 0.1768], ["N", 0.3333, 0.1667, 0.1768], ["N", 0.5, 0.5, 0.1768], ["N", 0.6667, 0.8333, 0.1768], ["N", 0.5, 0.0, 0.1768], ["N", 0.6667, 0.3333, 0.1768], ["N", 0.8333, 0.6667, 0.1768], ["N", 0.8333, 0.1667, 0.1768], ["Ga", 0.0, 0.5, 0.2178], ["Ga", 0.1667, 0.8333, 0.2178], ["Ga", 0.0, 0.0, 0.2178], ["Ga", 0.1667, 0.3333, 0.2178], ["Ga", 0.3333, 0.6667, 0.2178], ["Ga", 0.3333, 0.1667, 0.2178], ["Ga", 0.5, 0.5, 0.2178], ["Ga", 0.6667, 0.8333, 0.2178], ["Ga", 0.5, 0.0, 0.2178], ["Ga", 0.6667, 0.3333, 0.2178], ["Ga", 0.8333, 0.6667, 0.2178], ["Ga", 0.8333, 0.1667, 0.2178], ["N", 0.1667, 0.6667, 0.2313], ["N", 0.3333, 1.0, 0.2313], ["N", 0.1667, 0.1667, 0.2313], ["N", 0.3333, 0.5, 0.2313], ["N", 0.5, 0.8333, 0.2313], ["N", 0.5, 0.3333, 0.2313], ["N", 0.6667, 0.6667, 0.2313], ["N", 0.8333, 1.0, 0.2313], ["N", 0.6667, 0.1667, 0.2313], ["N", 0.8333, 0.5, 0.2313], ["N", 0.0, 0.8333, 0.2313], ["N", 1.0, 0.3333, 0.2313], ["H", 0.3333, 1.0, 0.2527], ["H", 0.1667, 0.1667, 0.2527], ["H", 0.3333, 0.5, 0.2527], ["H", 0.5, 0.8333, 0.2527], ["H", 0.6667, 0.6667, 0.2527], ["H", 0.6667, 0.1667, 0.2527], ["H", 0.8333, 0.5, 0.2527], ["H", 0.0, 0.8333, 0.2527], ["H", 1.0, 0.3333, 0.2527], ["Al", 0.8188, 0.3293, 0.6442], ["Ca", 0.0916, 0.2131, 0.9121], ["Al", 0.4721, 0.5524, 0.8301], ["O", 0.8115, 0.1758, 0.7729], ["Al", 0.1628, 0.1109, 0.8521], ["O", 0.2, 0.9526, 0.6784], ["O", 0.4751, 0.8883, 0.6977], ["O", 0.0617, 0.6729, 0.6723], ["O", 0.2826, 0.4976, 0.8279], ["Al", 0.8447, 0.2449, 0.8087], ["N", 0.838, 0.4083, 0.8085], ["Ca", 0.2276, 0.1061, 0.7246], ["Ca", 0.1478, 0.5191, 0.7162], ["O", 0.3384, 0.2323, 0.8618], ["O", 0.5995, 0.268, 0.8422], ["O", 0.6474, 0.7424, 0.6988], ["O", 0.7541, 0.416, 0.744], ["N", 0.67, 0.8304, 0.9596], ["Ca", 0.5455, 0.8855, 0.8186], ["O", 0.0116, 0.4803, 0.7565], ["O", 0.1756, 0.1763, 0.8165], ["Al", 0.6648, 0.6607, 0.9486], ["Al", 0.5346, 0.0779, 0.703], ["Al", 0.4405, 0.2471, 0.8298], ["O", 0.51, 0.9915, 0.7733], ["Al", 0.5677, 0.3269, 0.74], ["O", 0.1997, 0.1983, 0.673], ["Al", 0.3175, 0.3623, 0.6868], ["O", 0.3559, 0.7007, 0.9604], ["O", 0.4641, 0.4844, 0.625], ["Ca", 0.5217, 0.187, 0.9304], ["Ca", 0.0883, 0.7779, 0.8772], ["Ca", 0.6563, 0.967, 0.6556], ["N", 0.1703, 0.3425, 0.9601], ["O", 0.9973, 0.3484, 0.916], ["O", 0.3235, 0.342, 0.9132], ["O", 0.983, 0.8616, 0.9084], ["O", 0.171, 0.3592, 0.6234], ["O", 0.501, 0.4317, 0.6766], ["O", 0.0297, 0.0905, 0.873], ["O", 0.8586, 0.0285, 0.9157], ["O", 0.9991, 0.2761, 0.7267], ["O", 0.8279, 0.3393, 0.8667], ["O", 0.6764, 0.9047, 0.7391], ["O", 0.3609, 0.2156, 0.96], ["Al", 0.2017, 0.3462, 0.8057], ["Al", 0.878, 0.8453, 0.6418], ["N", 0.6552, 0.3314, 0.63], ["O", 0.3499, 0.077, 0.8127], ["Al", 0.8735, 0.4865, 0.7754], ["N", 0.9002, 0.5497, 0.91], ["O", 0.7883, 0.5917, 0.6995], ["Al", 0.768, 0.4255, 0.8409], ["O", 0.9673, 0.9246, 0.7309], ["Al", 0.8281, 0.9006, 0.7083], ["Al", 0.8951, 0.9398, 0.8904], ["Al", 0.2015, 0.0691, 0.6524], ["O", 0.9148, 0.8517, 0.6776], ["Al", 0.6683, 0.0465, 0.7548], ["Ca", 0.0199, 0.2192, 0.6556], ["O", 0.2794, 0.8468, 0.9023], ["Al", 0.5306, 0.785, 0.7188], ["O", 0.7266, 0.1081, 0.831], ["Al", 0.2933, 0.5898, 0.8602], ["O", 0.9744, 0.974, 0.9621], ["O", 0.7494, 0.8323, 0.8693], ["O", 0.5029, 0.5145, 0.9613], ["O", 0.3454, 0.668, 0.6267], ["Al", 0.5103, 0.37, 0.6421], ["Al", 0.1555, 0.0031, 0.8054], ["Al", 0.9904, 0.3112, 0.7625], ["Al", 0.5137, 0.837, 0.9463], ["O", 0.5573, 0.0587, 0.8837], ["O", 0.6894, 0.1408, 0.7227], ["Al", 0.316, 0.5058, 0.6379], ["O", 0.1527, 0.7989, 0.6238], ["O", 0.5157, 0.8034, 0.9087], ["Al", 0.9856, 0.8316, 0.9452], ["Al", 0.4342, 0.8807, 0.8868], ["O", 0.1132, 0.9372, 0.8418], ["Al", 0.5927, 0.7171, 0.888], ["O", 0.266, 0.4064, 0.7724], ["O", 0.8685, 0.6908, 0.6273], ["O", 0.1323, 0.5535, 0.8756], ["O", 0.9862, 0.4854, 0.9631], ["O", 0.8376, 0.0475, 0.6888], ["Ca", 0.8148, 0.7724, 0.8265], ["Al", 0.6721, 0.1739, 0.8595], ["Al", 0.3819, 0.4691, 0.7451], ["O", 0.3916, 0.6237, 0.7299], ["Al", 0.0137, 0.8408, 0.7588], ["Ca", 0.1791, 0.6776, 0.9339], ["O", 0.2116, 0.9722, 0.7667], ["Al", 0.4324, 0.3875, 0.8846], ["O", 0.8231, 0.1832, 0.6274], ["O", 0.9578, 0.4855, 0.626], ["N", 0.4522, 0.5588, 0.8699], ["O", 0.5475, 0.4817, 0.7337], ["O", 0.4709, 0.2356, 0.768], ["O", 0.2724, 0.4827, 0.6736], ["Al", 0.8447, 0.5081, 0.9471], ["Al", 0.3988, 0.0643, 0.7779], ["Al", 0.0036, 0.6543, 0.6383], ["O", 0.674, 0.65, 0.9114], ["O", 0.4766, 0.4089, 0.8176], ["O", 0.7353, 0.8539, 0.6276], ["O", 0.2853, 0.3316, 0.7215], ["N", 0.3684, 0.1736, 0.6318], ["O", 0.3962, 0.7776, 0.8556], ["Al", 0.8512, 0.2018, 0.7052], ["O", 0.8653, 0.1673, 0.9638], ["Al", 0.5187, 0.1429, 0.6385], ["O", 0.7954, 0.583, 0.8565], ["Al", 0.0056, 0.3381, 0.9523], ["Ca", 0.3018, 0.8137, 0.6576], ["Al", 0.6228, 0.5679, 0.701], ["Al", 0.0398, 0.8016, 0.6909], ["Al", 0.87, 0.5897, 0.7301], ["O", 0.0369, 0.0037, 0.6295], ["O", 0.4893, 0.9826, 0.6249], ["O", 0.1274, 0.8205, 0.9596], ["O", 0.8924, 0.6536, 0.7658], ["Al", 0.8319, 0.9995, 0.9507], ["O", 0.5935, 0.1301, 0.6692], ["O", 0.5209, 0.9954, 0.9573], ["O", 0.8927, 0.3193, 0.6766], ["Al", 0.3405, 0.3608, 0.9493], ["O", 0.0247, 0.2989, 0.7993], ["O", 0.0448, 0.7393, 0.7247], ["O", 0.5853, 0.3862, 0.8955], ["Al", 0.9633, 0.4424, 0.8912], ["O", 0.9843, 0.8949, 0.7921], ["O", 0.592, 0.7139, 0.8158], ["N", 0.8286, 0.6635, 0.9596], ["O", 0.6942, 0.3531, 0.9591], ["Al", 0.7454, 0.5463, 0.8936], ["O", 0.4675, 0.1824, 0.7148]]}, "structure_after_r2scan": {"lattice_angstrom": [[9.567, 5.524, 0.0], [-9.567, 5.524, 0.0], [0.0, 0.0, 47.688]], "sites_fractional": [["Ga", 0.9963, 0.4949, 0.5874], ["Ga", 0.1656, 0.8301, 0.587], ["Ga", 0.0073, 0.0035, 0.589], ["Ga", 0.1648, 0.3345, 0.5865], ["Ga", 0.3341, 0.6696, 0.5885], ["Ga", 0.3359, 0.1663, 0.591], ["Ga", 0.4944, 0.4998, 0.5866], ["Ga", 0.6746, 0.8348, 0.59], ["Ga", 0.4973, 0.9941, 0.5864], ["Ga", 0.6646, 0.3352, 0.5897], ["Ga", 0.834, 0.6671, 0.5875], ["Ga", 0.8288, 0.1666, 0.5889], ["N", 0.1648, 0.6618, 0.5744], ["N", 0.3311, 0.9991, 0.5748], ["N", 0.1713, 0.1681, 0.5758], ["N", 0.3315, 0.5026, 0.5737], ["N", 0.5061, 0.8314, 0.5752], ["N", 0.4984, 0.3334, 0.5753], ["N", 0.6663, 0.6657, 0.5756], ["N", 0.8388, 0.0037, 0.576], ["N", 0.6633, 0.1672, 0.5749], ["N", 0.8307, 0.4997, 0.5747], ["N", 0.9995, 0.8351, 0.5745], ["N", 0.9952, 0.3302, 0.5743], ["Ga", 0.1666, 0.6657, 0.5337], ["Ga", 0.3329, 0.0006, 0.5339], ["Ga", 0.1678, 0.1665, 0.5343], ["Ga", 0.3331, 0.5008, 0.5334], ["Ga", 0.5011, 0.8327, 0.534], ["Ga", 0.4997, 0.3326, 0.5343], ["Ga", 0.6667, 0.6669, 0.5341], ["Ga", 0.8344, 0.0009, 0.5345], ["Ga", 0.6667, 0.1674, 0.5341], ["Ga", 0.8325, 0.4996, 0.5338], ["Ga", 0.0, 0.834, 0.5337], ["Ga", 0.999, 0.3328, 0.5336], ["N", 0.0, 0.5, 0.5205], ["N", 0.1667, 0.8333, 0.5205], ["N", 0.0, 0.0, 0.5205], ["N", 0.1667, 0.3333, 0.5205], ["N", 0.3333, 0.6667, 0.5205], ["N", 0.3333, 0.1667, 0.5205], ["N", 0.5, 0.5, 0.5205], ["N", 0.6667, 0.8333, 0.5205], ["N", 0.5, 0.0, 0.5205], ["N", 0.6667, 0.3333, 0.5205], ["N", 0.8333, 0.6667, 0.5205], ["N", 0.8333, 0.1667, 0.5205], ["Ga", 0.0, 0.5, 0.4794], ["Ga", 0.1667, 0.8333, 0.4794], ["Ga", 0.0, 0.0, 0.4794], ["Ga", 0.1667, 0.3333, 0.4794], ["Ga", 0.3333, 0.6667, 0.4794], ["Ga", 0.3333, 0.1667, 0.4794], ["Ga", 0.5, 0.5, 0.4794], ["Ga", 0.6667, 0.8333, 0.4794], ["Ga", 0.5, 0.0, 0.4794], ["Ga", 0.6667, 0.3333, 0.4794], ["Ga", 0.8333, 0.6667, 0.4794], ["Ga", 0.8333, 0.1667, 0.4794], ["N", 0.1667, 0.6667, 0.466], ["N", 0.3333, 1.0, 0.466], ["N", 0.1667, 0.1667, 0.466], ["N", 0.3333, 0.5, 0.466], ["N", 0.5, 0.8333, 0.466], ["N", 0.5, 0.3333, 0.466], ["N", 0.6667, 0.6667, 0.466], ["N", 0.8333, 1.0, 0.466], ["N", 0.6667, 0.1667, 0.466], ["N", 0.8333, 0.5, 0.466], ["N", 0.0, 0.8333, 0.466], ["N", 1.0, 0.3333, 0.466], ["Ga", 0.1667, 0.6667, 0.425], ["Ga", 0.3333, 1.0, 0.425], ["Ga", 0.1667, 0.1667, 0.425], ["Ga", 0.3333, 0.5, 0.425], ["Ga", 0.5, 0.8333, 0.425], ["Ga", 0.5, 0.3333, 0.425], ["Ga", 0.6667, 0.6667, 0.425], ["Ga", 0.8333, 1.0, 0.425], ["Ga", 0.6667, 0.1667, 0.425], ["Ga", 0.8333, 0.5, 0.425], ["Ga", 0.0, 0.8333, 0.425], ["Ga", 1.0, 0.3333, 0.425], ["N", 0.0, 0.5, 0.4116], ["N", 0.1667, 0.8333, 0.4116], ["N", 0.0, 0.0, 0.4116], ["N", 0.1667, 0.3333, 0.4116], ["N", 0.3333, 0.6667, 0.4116], ["N", 0.3333, 0.1667, 0.4116], ["N", 0.5, 0.5, 0.4116], ["N", 0.6667, 0.8333, 0.4116], ["N", 0.5, 0.0, 0.4116], ["N", 0.6667, 0.3333, 0.4116], ["N", 0.8333, 0.6667, 0.4116], ["N", 0.8333, 0.1667, 0.4116], ["Ga", 0.0, 0.5, 0.3705], ["Ga", 0.1667, 0.8333, 0.3705], ["Ga", 0.0, 0.0, 0.3705], ["Ga", 0.1667, 0.3333, 0.3705], ["Ga", 0.3333, 0.6667, 0.3705], ["Ga", 0.3333, 0.1667, 0.3705], ["Ga", 0.5, 0.5, 0.3705], ["Ga", 0.6667, 0.8333, 0.3705], ["Ga", 0.5, 0.0, 0.3705], ["Ga", 0.6667, 0.3333, 0.3705], ["Ga", 0.8333, 0.6667, 0.3705], ["Ga", 0.8333, 0.1667, 0.3705], ["N", 0.1667, 0.6667, 0.3571], ["N", 0.3333, 1.0, 0.3571], ["N", 0.1667, 0.1667, 0.3571], ["N", 0.3333, 0.5, 0.3571], ["N", 0.5, 0.8333, 0.3571], ["N", 0.5, 0.3333, 0.3571], ["N", 0.6667, 0.6667, 0.3571], ["N", 0.8333, 1.0, 0.3571], ["N", 0.6667, 0.1667, 0.3571], ["N", 0.8333, 0.5, 0.3571], ["N", 0.0, 0.8333, 0.3571], ["N", 1.0, 0.3333, 0.3571], ["H", 0.3333, 1.0, 0.3357], ["H", 0.1667, 0.1667, 0.3357], ["H", 0.3333, 0.5, 0.3357], ["H", 0.5, 0.8333, 0.3357], ["H", 0.6667, 0.6667, 0.3357], ["H", 0.6667, 0.1667, 0.3357], ["H", 0.8333, 0.5, 0.3357], ["H", 0.0, 0.8333, 0.3357], ["H", 1.0, 0.3333, 0.3357], ["Ga", 0.9998, 0.5011, 0.003], ["Ga", 0.1631, 0.833, 0.9978], ["Ga", 0.0011, 0.9989, 0.0012], ["Ga", 0.1672, 0.3328, 0.9995], ["Ga", 0.3356, 0.6679, 0.9991], ["Ga", 0.3359, 0.1701, 0.9981], ["Ga", 0.5003, 0.5004, 0.0016], ["Ga", 0.6645, 0.8305, 0.0006], ["Ga", 0.5015, 0.9987, 0.9969], ["Ga", 0.6679, 0.3348, 0.9984], ["Ga", 0.8338, 0.6673, 0.0001], ["Ga", 0.8325, 0.1656, 0.0028], ["N", 0.1687, 0.6693, 0.0127], ["N", 0.334, 0.0001, 0.0107], ["N", 0.168, 0.1654, 0.0133], ["N", 0.3338, 0.5016, 0.0137], ["N", 0.5005, 0.8352, 0.0135], ["N", 0.5029, 0.3344, 0.0134], ["N", 0.6669, 0.6662, 0.0141], ["N", 0.8327, 0.9979, 0.0142], ["N", 0.6643, 0.1664, 0.0125], ["N", 0.8323, 0.5002, 0.014], ["N", 0.0002, 0.8326, 0.0141], ["N", 0.0004, 0.3337, 0.0145], ["Ga", 0.1679, 0.6682, 0.054], ["Ga", 0.3336, 0.0001, 0.0528], ["Ga", 0.1674, 0.1667, 0.0541], ["Ga", 0.3333, 0.5006, 0.0543], ["Ga", 0.5, 0.8341, 0.0541], ["Ga", 0.5005, 0.3332, 0.0541], ["Ga", 0.6669, 0.6667, 0.0547], ["Ga", 0.8332, 0.9991, 0.0548], ["Ga", 0.6651, 0.1664, 0.0538], ["Ga", 0.8322, 0.4998, 0.0546], ["Ga", 0.0003, 0.833, 0.0544], ["Ga", 0.0008, 0.3334, 0.055], ["N", 0.0, 0.5, 0.0679], ["N", 0.1667, 0.8333, 0.0679], ["N", 0.0, 0.0, 0.0679], ["N", 0.1667, 0.3333, 0.0679], ["N", 0.3333, 0.6667, 0.0679], ["N", 0.3333, 0.1667, 0.0679], ["N", 0.5, 0.5, 0.0679], ["N", 0.6667, 0.8333, 0.0679], ["N", 0.5, 0.0, 0.0679], ["N", 0.6667, 0.3333, 0.0679], ["N", 0.8333, 0.6667, 0.0679], ["N", 0.8333, 0.1667, 0.0679], ["Ga", 0.0, 0.5, 0.1089], ["Ga", 0.1667, 0.8333, 0.1089], ["Ga", 0.0, 0.0, 0.1089], ["Ga", 0.1667, 0.3333, 0.1089], ["Ga", 0.3333, 0.6667, 0.1089], ["Ga", 0.3333, 0.1667, 0.1089], ["Ga", 0.5, 0.5, 0.1089], ["Ga", 0.6667, 0.8333, 0.1089], ["Ga", 0.5, 0.0, 0.1089], ["Ga", 0.6667, 0.3333, 0.1089], ["Ga", 0.8333, 0.6667, 0.1089], ["Ga", 0.8333, 0.1667, 0.1089], ["N", 0.1667, 0.6667, 0.1223], ["N", 0.3333, 1.0, 0.1223], ["N", 0.1667, 0.1667, 0.1223], ["N", 0.3333, 0.5, 0.1223], ["N", 0.5, 0.8333, 0.1223], ["N", 0.5, 0.3333, 0.1223], ["N", 0.6667, 0.6667, 0.1223], ["N", 0.8333, 1.0, 0.1223], ["N", 0.6667, 0.1667, 0.1223], ["N", 0.8333, 0.5, 0.1223], ["N", 0.0, 0.8333, 0.1223], ["N", 1.0, 0.3333, 0.1223], ["Ga", 0.1667, 0.6667, 0.1634], ["Ga", 0.3333, 1.0, 0.1634], ["Ga", 0.1667, 0.1667, 0.1634], ["Ga", 0.3333, 0.5, 0.1634], ["Ga", 0.5, 0.8333, 0.1634], ["Ga", 0.5, 0.3333, 0.1634], ["Ga", 0.6667, 0.6667, 0.1634], ["Ga", 0.8333, 1.0, 0.1634], ["Ga", 0.6667, 0.1667, 0.1634], ["Ga", 0.8333, 0.5, 0.1634], ["Ga", 0.0, 0.8333, 0.1634], ["Ga", 1.0, 0.3333, 0.1634], ["N", 0.0, 0.5, 0.1768], ["N", 0.1667, 0.8333, 0.1768], ["N", 0.0, 0.0, 0.1768], ["N", 0.1667, 0.3333, 0.1768], ["N", 0.3333, 0.6667, 0.1768], ["N", 0.3333, 0.1667, 0.1768], ["N", 0.5, 0.5, 0.1768], ["N", 0.6667, 0.8333, 0.1768], ["N", 0.5, 0.0, 0.1768], ["N", 0.6667, 0.3333, 0.1768], ["N", 0.8333, 0.6667, 0.1768], ["N", 0.8333, 0.1667, 0.1768], ["Ga", 0.0, 0.5, 0.2178], ["Ga", 0.1667, 0.8333, 0.2178], ["Ga", 0.0, 0.0, 0.2178], ["Ga", 0.1667, 0.3333, 0.2178], ["Ga", 0.3333, 0.6667, 0.2178], ["Ga", 0.3333, 0.1667, 0.2178], ["Ga", 0.5, 0.5, 0.2178], ["Ga", 0.6667, 0.8333, 0.2178], ["Ga", 0.5, 0.0, 0.2178], ["Ga", 0.6667, 0.3333, 0.2178], ["Ga", 0.8333, 0.6667, 0.2178], ["Ga", 0.8333, 0.1667, 0.2178], ["N", 0.1667, 0.6667, 0.2313], ["N", 0.3333, 1.0, 0.2313], ["N", 0.1667, 0.1667, 0.2313], ["N", 0.3333, 0.5, 0.2313], ["N", 0.5, 0.8333, 0.2313], ["N", 0.5, 0.3333, 0.2313], ["N", 0.6667, 0.6667, 0.2313], ["N", 0.8333, 1.0, 0.2313], ["N", 0.6667, 0.1667, 0.2313], ["N", 0.8333, 0.5, 0.2313], ["N", 0.0, 0.8333, 0.2313], ["N", 1.0, 0.3333, 0.2313], ["H", 0.3333, 1.0, 0.2527], ["H", 0.1667, 0.1667, 0.2527], ["H", 0.3333, 0.5, 0.2527], ["H", 0.5, 0.8333, 0.2527], ["H", 0.6667, 0.6667, 0.2527], ["H", 0.6667, 0.1667, 0.2527], ["H", 0.8333, 0.5, 0.2527], ["H", 0.0, 0.8333, 0.2527], ["H", 1.0, 0.3333, 0.2527], ["Al", 0.8132, 0.3266, 0.6443], ["Ca", 0.0855, 0.2064, 0.9121], ["Al", 0.4613, 0.5401, 0.8305], ["O", 0.7903, 0.1612, 0.7741], ["Al", 0.1537, 0.1015, 0.8523], ["O", 0.1862, 0.9467, 0.679], ["O", 0.4582, 0.8761, 0.6997], ["O", 0.0477, 0.6692, 0.6727], ["O", 0.2694, 0.4817, 0.829], ["Al", 0.8302, 0.2316, 0.8098], ["N", 0.8297, 0.3977, 0.8095], ["Ca", 0.2063, 0.0994, 0.7252], ["Ca", 0.1464, 0.4978, 0.7201], ["O", 0.3295, 0.2212, 0.862], ["O", 0.5879, 0.2528, 0.8431], ["O", 0.6321, 0.7305, 0.6996], ["O", 0.7442, 0.4062, 0.7445], ["N", 0.666, 0.8263, 0.96], ["Ca", 0.5322, 0.8729, 0.8187], ["O", 0.9994, 0.4661, 0.7576], ["O", 0.1654, 0.1658, 0.8168], ["Al", 0.6601, 0.6563, 0.9485], ["Al", 0.5142, 0.0651, 0.7045], ["Al", 0.4318, 0.235, 0.8299], ["O", 0.4919, 0.9748, 0.7726], ["Al", 0.558, 0.3152, 0.7414], ["O", 0.1882, 0.1921, 0.6739], ["Al", 0.3077, 0.3563, 0.6874], ["O", 0.3524, 0.6999, 0.9609], ["O", 0.4585, 0.4805, 0.6256], ["Ca", 0.5178, 0.1822, 0.9298], ["Ca", 0.0785, 0.7678, 0.8769], ["Ca", 0.642, 0.9583, 0.6563], ["N", 0.1675, 0.3408, 0.9603], ["O", 0.9894, 0.3408, 0.9163], ["O", 0.3167, 0.3334, 0.9133], ["O", 0.9765, 0.8568, 0.9084], ["O", 0.1644, 0.3548, 0.6242], ["O", 0.4896, 0.421, 0.6774], ["O", 0.0218, 0.0849, 0.8732], ["O", 0.8517, 0.0218, 0.9157], ["O", 0.9785, 0.2577, 0.7277], ["O", 0.8164, 0.329, 0.8677], ["O", 0.6692, 0.8974, 0.7388], ["O", 0.3592, 0.214, 0.9605], ["Al", 0.1862, 0.3329, 0.8062], ["Al", 0.8674, 0.841, 0.6424], ["N", 0.647, 0.3245, 0.6308], ["O", 0.3378, 0.0635, 0.8131], ["Al", 0.862, 0.4757, 0.7763], ["N", 0.8932, 0.5429, 0.9104], ["O", 0.7768, 0.5817, 0.7003], ["Al", 0.7541, 0.4132, 0.8414], ["O", 0.9525, 0.9179, 0.7315], ["Al", 0.8107, 0.8939, 0.7099], ["Al", 0.8876, 0.9336, 0.8901], ["Al", 0.192, 0.0643, 0.653], ["O", 0.8998, 0.8442, 0.6781], ["Al", 0.6519, 0.0343, 0.755], ["Ca", 0.0075, 0.2109, 0.6561], ["O", 0.2698, 0.8369, 0.9025], ["Al", 0.518, 0.7748, 0.7198], ["O", 0.7146, 0.0949, 0.8322], ["Al", 0.2848, 0.5797, 0.8607], ["O", 0.97, 0.9689, 0.9622], ["O", 0.7412, 0.8244, 0.8694], ["O", 0.4988, 0.511, 0.9616], ["O", 0.3394, 0.6643, 0.6273], ["Al", 0.5019, 0.3638, 0.6427], ["Al", 0.1434, 0.992, 0.8056], ["Al", 0.9649, 0.2921, 0.7632], ["Al", 0.51, 0.8337, 0.9463], ["O", 0.5489, 0.0505, 0.8857], ["O", 0.6728, 0.13, 0.7232], ["Al", 0.3097, 0.5019, 0.6385], ["O", 0.1455, 0.7941, 0.6243], ["O", 0.5081, 0.7953, 0.909], ["Al", 0.9809, 0.8263, 0.945], ["Al", 0.425, 0.8716, 0.8873], ["O", 0.1014, 0.9273, 0.8422], ["Al", 0.5847, 0.7086, 0.888], ["O", 0.2674, 0.3971, 0.7745], ["O", 0.8609, 0.6884, 0.6272], ["O", 0.1244, 0.5449, 0.8762], ["O", 0.9815, 0.4801, 0.9634], ["O", 0.8217, 0.0382, 0.6889], ["Ca", 0.8017, 0.7611, 0.8263], ["Al", 0.6619, 0.1625, 0.8608], ["Al", 0.3766, 0.461, 0.7466], ["O", 0.3846, 0.6164, 0.7328], ["Al", 0.001, 0.8311, 0.759], ["Ca", 0.1734, 0.6692, 0.9339], ["O", 0.2004, 0.9677, 0.7666], ["Al", 0.4244, 0.3777, 0.8844], ["O", 0.8161, 0.1802, 0.6275], ["O", 0.9518, 0.4828, 0.6264], ["N", 0.443, 0.5495, 0.8705], ["O", 0.5365, 0.4692, 0.7345], ["O", 0.4716, 0.2298, 0.7708], ["O", 0.2675, 0.4798, 0.6742], ["Al", 0.8396, 0.5028, 0.9473], ["Al", 0.3869, 0.0544, 0.778], ["Al", 0.9946, 0.6512, 0.6386], ["O", 0.6676, 0.6433, 0.9115], ["O", 0.479, 0.4023, 0.8196], ["O", 0.7256, 0.8501, 0.628], ["O", 0.2687, 0.3314, 0.7221], ["N", 0.3597, 0.1692, 0.6322], ["O", 0.3877, 0.7681, 0.8561], ["Al", 0.8339, 0.1912, 0.7054], ["O", 0.8631, 0.1627, 0.9642], ["Al", 0.508, 0.1354, 0.639], ["O", 0.784, 0.5723, 0.8569], ["Al", 0.0013, 0.3333, 0.9523], ["Ca", 0.2872, 0.8041, 0.6597], ["Al", 0.6119, 0.5578, 0.7019], ["Al", 0.0244, 0.7958, 0.6917], ["Al", 0.8594, 0.5803, 0.7307], ["O", 0.028, 0.999, 0.63], ["O", 0.4837, 0.9789, 0.6248], ["O", 0.1221, 0.8147, 0.9597], ["O", 0.8821, 0.6429, 0.7666], ["Al", 0.8278, 0.9948, 0.9506], ["O", 0.5684, 0.1137, 0.6705], ["O", 0.519, 0.9926, 0.9578], ["O", 0.8775, 0.3091, 0.677], ["Al", 0.3369, 0.3569, 0.9491], ["O", 0.0093, 0.2817, 0.7991], ["O", 0.0309, 0.7357, 0.7255], ["O", 0.577, 0.3777, 0.8962], ["Al", 0.9546, 0.4342, 0.8914], ["O", 0.9726, 0.8842, 0.7924], ["O", 0.5784, 0.7023, 0.8161], ["N", 0.8241, 0.6589, 0.9599], ["O", 0.6898, 0.3485, 0.9595], ["Al", 0.7368, 0.5376, 0.8938], ["O", 0.4484, 0.1691, 0.7173]]}, "definitions": "The barrier for holes is the channel's valence edge less the insulator's, and that for electrons is the insulator's conduction edge less the channel's. By our own rule, the glass's valence edge passes over one filled level for every 20 anions, which in oxides usually puts it 0.2 to 0.7 eV under the highest, and with nitrogen can put it further. Its conduction edge passes over up to as many empty levels that are spread over fewer than ten atoms.", "run_times": ["r²SCAN and HSE06 on the channel's crystal (4 atoms): 11 s on 16 vCPUs (Intel Xeon).", "melt, quench and vibrations of the glass with PET-MAD, 6 runs (126 atoms): 2,311 to 3,061 s each on 4 vCPUs (AMD EPYC).", "r²SCAN relaxation of the glass in the DFT code, 6 runs (126 atoms): 207 to 942 s each on 16 vCPUs (Intel Xeon).", "levels of the glass in the DFT code, once with HSE06 and twice with dielectric-dependent PBE0, 6 runs (126 atoms): 254 to 383 s each on 16 vCPUs (Intel Xeon).", "melt and quench of the insulator on the channel with PET-MAD, 10 runs (305 atoms): 667 to 3,592 s each on 16 vCPUs (AMD EPYC, Intel Xeon).", "r²SCAN relaxation of the stack in the DFT code, 10 runs (395 atoms): 414 to 1,340 s each on 16 vCPUs (Intel Xeon)."]}